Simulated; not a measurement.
{"material": "amorphous SiO₂/largely crystalline HfO₂ with an oxide layer of Ta, at 3.6×10¹⁴ cations/cm²", "family": "thinner and thicker dipole layers between amorphous silica and largely crystalline hafnia", "design": {"dopant": "Ta", "codopant": null, "share": 50, "cations": 4}, "added_cations_1e14_per_cm2": {"Ta": 3.63}, "method": "Learned potentials made this structure. NEP89 quenched the two films, and PET-MAD relaxed them, and then, with every mass set to 25 u, melted the middle of the stack at 5000 K, held it at 3200 K for 4.5 ps, cooled it to 1400 K in 9 ps and then to 100 K, and relaxed it. r²SCAN at 500 eV (PAW, Γ point, dipole correction) then relaxed it for up to 12 steps, towards 0.12 eV/Å. Atoms tagged 0 stayed where the potentials put them, and those tagged 2 moved as one body. The undoped stacks' and crystalline oxides' values were calculated beforehand in the DFT code, with the same PAW files. A threshold shift is the vacuum step of a blank, which is the same stack with a layer of HfO₂, less this stack's. The blank's layer has as many cations as this one. What HSE06 adds to the blank is taken from a blank with eight. No cell was tested for whether bonds still join the silica to the hafnia.", "check_against_measurements": "At this dose the method failed its check. With La, Al and Y, mean shifts from the blank were 0.165 V off, where predicting no shift gives 0.166, though the three came out in the measured order. From the stack with no layer, which wasn't the check's zero, they were 0.05 V off. The measured values were interpolated or scaled from other doses, and the other elements and quantities are unchecked at this one. Measured with Ta alone, in other stacks: about +0.1 V from a cap of unknown dose (Sato et al., VLSI Symposium 2008).", "limits": "There is no silicon channel, gate metal or fixed charge, and the layer was put at the interface by hand. The potentials have no explicit long-range electrostatics. PET-MAD's energies favour large dipoles more than r²SCAN's do, so it probably exaggerates differences between layers. The slab's free faces can set its gap. The melt's height is fixed by an assumed volume for each oxide, which the added thickness mostly repeats.", "note": "This is one small glass. Its step scatters from glass to glass by 0.6 to 1.2 V, depending on the layer, so only the mean of many is a prediction. A state's shares are as the DFT code divides it among the atoms, and another division would give other shares.", "zero_of_the_shifts": "The blank only adds HfO₂ to HfO₂, which should shift nothing, yet its vacuum step lies 0.21 ± 0.05 V from that of the stack with no layer, for an unknown cause. So the zero of these shifts is unsure by about that much, and those from the blank were mostly more negative than the measured ones.", "threshold_shift_of_all_cells_V": {"mean": -0.264, "standard_error": 0.068, "cells": 128, "mean_from_the_stack_with_no_layer": -0.051}, "r2SCAN": {"vacuum_step_hafnia_less_silica_eV": -1.71, "slab_gap_eV": 3.839, "highest_filled_state_shares": {"Si": 0.01, "O": 0.95, "Hf": 0.04, "Ta": 0.0}, "lowest_empty_state_shares": {"Si": 0.01, "O": 0.4, "Hf": 0.08, "Ta": 0.51}, "threshold_shift_V": 0.308, "largest_force_left_eV_per_angstrom": 0.097, "dopants": {"Ta": {"effective_coordination_number": 5.28, "oxygen_bond_angstrom": 1.949, "share_of_its_oxygens_on_Si": 0.3, "share_of_its_oxygens_on_Hf": 0.75}}, "Si_O_Si_bridges": 43, "oxygens_on_one_Si": 10, "O_O_bonds": 0}, "structure_from_the_learned_potentials": {"cell_angstrom": [10.5, 10.5, 28.0], "elements": "Si O O Si Si Si Si O O Si Si O Si O O O O O O Si O O Si O O O O Si O Si O Si O O O O O O Si O O O Si O Si O Si Si O Si O Si Si O O Si O O O O O O O Si O Si O O O O O O O O O Hf Hf Hf O O O Hf O Hf O Hf O Hf Hf Hf O O O Hf O O Hf Hf O O Hf Hf O O O Hf O O Hf O O Hf O O O O O Hf Hf O O Hf O O Hf O O Hf Hf O O O O O O O O O O O Hf O O O O Ta O O Ta O O O O Ta O O Ta O", "tags": "00011000001101010111011001100101111101110100111110001101111001001010101012121222221222212211211211212121112211121121212211221222211121121121112211111111111111", "positions_angstrom": [[0.76, 0.581, 5.749], [4.452, 4.374, 7.914], [8.65, 3.185, 6.638], [7.541, 2.11, 14.539], [8.154, 7.414, 10.42], [4.683, 7.5, 6.448], [5.706, 1.906, 5.841], [0.191, 9.733, 6.455], [2.17, 0.05, 5.096], [8.631, 1.666, 6.048], [5.373, 6.418, 13.657], [3.734, 7.143, 10.376], [9.533, 9.768, 7.598], [10.074, 6.139, 13.301], [4.379, 6.017, 5.835], [1.021, 9.81, 11.423], [1.183, 1.844, 6.674], [10.37, 4.442, 11.236], [8.32, 5.896, 10.969], [7.141, 2.265, 11.483], [5.341, 3.475, 5.576], [5.834, 10.1, 9.044], [3.39, 5.876, 11.348], [3.704, 10.429, 7.351], [3.813, 7.754, 7.804], [5.132, 10.301, 11.485], [9.705, 7.961, 10.46], [9.352, 4.511, 7.241], [2.787, 3.875, 5.938], [1.79, 0.282, 12.488], [4.206, 8.718, 5.458], [0.609, 5.25, 12.435], [10.206, 10.029, 9.054], [6.841, 6.905, 13.21], [1.347, 4.061, 13.21], [7.456, 0.78, 10.871], [7.197, 1.58, 5.298], [7.242, 8.657, 10.979], [3.12, 4.491, 8.891], [4.532, 5.757, 12.457], [8.646, 0.603, 7.291], [3.49, 4.497, 10.461], [1.56, 3.396, 6.885], [2.054, 3.38, 8.43], [2.856, 7.343, 9.017], [1.312, 4.01, 15.755], [0.402, 9.032, 10.124], [4.399, 1.24, 11.177], [1.626, 8.333, 9.319], [7.62, 7.162, 7.597], [9.89, 1.242, 5.055], [4.726, 0.668, 8.381], [6.456, 10.014, 10.564], [2.969, 1.21, 11.861], [8.622, 8.436, 7.594], [9.02, 4.524, 10.372], [7.255, 6.996, 9.123], [4.029, 1.421, 9.598], [1.887, 8.212, 15.817], [9.582, 4.357, 8.837], [0.354, 4.46, 6.606], [0.862, 1.379, 13.181], [4.675, 0.869, 5.121], [4.265, 4.461, 6.29], [7.91, 3.356, 10.582], [3.661, 10.243, 5.726], [2.301, 5.878, 8.605], [8.454, 5.859, 7.012], [1.874, 2.957, 18.294], [5.608, 1.663, 7.458], [5.501, 2.388, 11.548], [6.298, 7.531, 6.71], [1.295, 1.295, 15.698], [6.543, 1.515, 22.942], [7.681, 8.493, 19.025], [5.104, 1.514, 21.417], [4.964, 2.194, 15.733], [10.36, 5.009, 21.412], [6.217, 10.263, 21.13], [8.987, 5.008, 22.881], [3.691, 6.769, 20.937], [10.355, 1.514, 21.414], [6.423, 0.886, 14.825], [5.102, 8.515, 21.422], [3.689, 10.267, 20.934], [7.69, 10.262, 22.515], [8.949, 3.254, 20.929], [3.846, 6.67, 18.782], [7.693, 6.762, 22.515], [7.693, 3.259, 22.513], [2.549, 8.216, 18.583], [1.803, 10.492, 18.158], [3.731, 8.519, 22.894], [0.769, 4.755, 17.473], [4.393, 9.39, 16.575], [8.943, 6.764, 20.93], [3.776, 10.295, 18.526], [8.497, 10.394, 18.89], [1.291, 8.514, 22.942], [9.921, 5.0, 19.245], [2.44, 6.764, 22.519], [8.585, 3.122, 18.894], [6.226, 3.262, 21.121], [10.032, 1.393, 19.281], [9.731, 10.15, 17.154], [3.847, 3.237, 18.657], [0.976, 3.262, 21.122], [6.548, 5.01, 22.942], [0.659, 1.56, 17.505], [7.037, 10.155, 17.338], [8.081, 5.561, 15.539], [2.442, 3.262, 22.516], [9.867, 3.17, 17.347], [5.028, 8.62, 19.09], [0.969, 6.764, 21.129], [3.562, 2.501, 14.401], [0.967, 10.265, 21.128], [9.046, 6.856, 18.844], [2.438, 10.265, 22.518], [8.983, 8.514, 22.885], [5.433, 5.42, 14.895], [8.245, 10.075, 15.615], [3.733, 1.514, 22.891], [3.698, 3.26, 20.933], [8.529, 6.979, 14.239], [6.218, 6.765, 21.131], [1.296, 5.011, 22.942], [10.354, 8.514, 21.414], [5.109, 5.011, 21.418], [9.241, 8.814, 14.507], [7.426, 6.592, 17.692], [10.204, 8.526, 19.275], [8.939, 10.264, 20.928], [4.812, 4.947, 19.371], [4.625, 1.489, 19.377], [6.543, 8.513, 22.945], [3.926, 1.355, 17.13], [7.06, 8.256, 15.716], [1.29, 1.517, 22.943], [7.468, 1.533, 19.039], [0.918, 8.653, 17.604], [2.484, 5.404, 18.198], [3.736, 5.013, 22.887], [8.983, 1.509, 22.887], [4.414, 7.693, 14.146], [6.384, 8.28, 17.51], [5.117, 6.707, 17.183], [2.616, 9.917, 13.656], [6.509, 5.131, 16.52], [7.218, 4.166, 18.005], [6.81, 3.243, 15.452], [10.478, 6.757, 17.352], [1.877, 6.146, 11.884], [1.701, 2.667, 14.428], [8.87, 1.428, 15.108], [7.689, 2.502, 12.989], [3.377, 8.902, 15.047], [4.832, 3.808, 16.945]]}, "structure_after_r2SCAN": {"cell_angstrom": [10.5, 10.5, 28.0], "elements": "Si O O Si Si Si Si O O Si Si O Si O O O O O O Si O O Si O O O O Si O Si O Si O O O O O O Si O O O Si O Si O Si Si O Si O Si Si O O Si O O O O O O O Si O Si O O O O O O O O O Hf Hf Hf O O O Hf O Hf O Hf O Hf Hf Hf O O O Hf O O Hf Hf O O Hf Hf O O O Hf O O Hf O O Hf O O O O O Hf Hf O O Hf O O Hf O O Hf Hf O O O O O O O O O O O Hf O O O O Ta O O Ta O O O O Ta O O Ta O", "tags": "00011000001101010111011001100101111101110100111110001101111001001010101012121222221222212211211211212121112211121121212211221222211121121121112211111111111111", "positions_angstrom": [[0.76, 0.581, 5.749], [4.452, 4.374, 7.914], [8.65, 3.185, 6.638], [7.456, 1.708, 14.62], [8.177, 7.342, 10.406], [4.683, 7.5, 6.448], [5.706, 1.906, 5.841], [0.191, 9.733, 6.455], [2.17, 0.05, 5.096], [8.631, 1.666, 6.048], [5.256, 6.074, 13.798], [3.665, 7.061, 10.448], [9.533, 9.768, 7.598], [10.007, 5.818, 13.388], [4.379, 6.017, 5.835], [1.029, 9.669, 11.454], [1.183, 1.844, 6.674], [10.364, 4.257, 11.26], [8.361, 5.831, 10.974], [7.136, 2.138, 11.546], [5.341, 3.475, 5.576], [5.836, 10.077, 9.021], [3.325, 5.758, 11.392], [3.704, 10.429, 7.351], [3.813, 7.754, 7.804], [5.142, 10.182, 11.466], [9.719, 7.896, 10.42], [9.352, 4.511, 7.241], [2.787, 3.875, 5.938], [1.819, 0.068, 12.564], [4.206, 8.718, 5.458], [0.589, 5.004, 12.504], [10.211, 9.999, 9.06], [6.72, 6.583, 13.342], [1.329, 3.817, 13.295], [7.459, 0.692, 10.86], [7.197, 1.58, 5.298], [7.251, 8.575, 10.968], [3.125, 4.474, 8.887], [4.42, 5.543, 12.534], [8.646, 0.603, 7.291], [3.465, 4.424, 10.455], [1.56, 3.396, 6.885], [2.054, 3.38, 8.43], [2.874, 7.313, 9.034], [1.182, 3.738, 15.866], [0.409, 8.976, 10.109], [4.392, 1.12, 11.209], [1.644, 8.312, 9.298], [7.62, 7.162, 7.597], [9.89, 1.242, 5.055], [4.726, 0.668, 8.381], [6.462, 9.933, 10.537], [2.985, 1.022, 11.945], [8.622, 8.436, 7.594], [9.026, 4.432, 10.392], [7.267, 6.932, 9.117], [4.016, 1.355, 9.635], [1.745, 7.903, 15.906], [9.582, 4.357, 8.837], [0.354, 4.46, 6.606], [0.853, 1.125, 13.278], [4.675, 0.869, 5.121], [4.265, 4.461, 6.29], [7.906, 3.284, 10.706], [3.661, 10.243, 5.726], [2.316, 5.862, 8.599], [8.454, 5.859, 7.012], [1.775, 2.455, 18.409], [5.608, 1.663, 7.458], [5.492, 2.266, 11.599], [6.298, 7.531, 6.71], [1.248, 1.029, 15.818], [6.414, 1.013, 23.108], [7.587, 8.011, 19.173], [4.976, 1.012, 21.583], [4.875, 1.778, 15.856], [10.231, 4.507, 21.578], [6.088, 9.761, 21.296], [8.858, 4.506, 23.047], [3.562, 6.267, 21.103], [10.226, 1.011, 21.58], [6.325, 0.491, 14.894], [4.973, 8.013, 21.588], [3.56, 9.765, 21.1], [7.561, 9.76, 22.681], [8.82, 2.752, 21.095], [3.778, 6.169, 18.942], [7.564, 6.26, 22.681], [7.564, 2.757, 22.679], [2.447, 7.684, 18.696], [1.727, 10.004, 18.271], [3.602, 8.017, 23.06], [0.696, 4.257, 17.661], [4.293, 8.914, 16.732], [8.814, 6.262, 21.096], [3.689, 9.819, 18.651], [8.411, 9.918, 19.048], [1.162, 8.012, 23.108], [9.809, 4.505, 19.416], [2.311, 6.262, 22.685], [8.497, 2.646, 19.04], [6.097, 2.76, 21.287], [9.941, 0.906, 19.441], [9.652, 9.713, 17.29], [3.744, 2.777, 18.795], [0.847, 2.759, 21.288], [6.419, 4.508, 23.108], [0.549, 1.05, 17.618], [6.96, 9.699, 17.495], [7.983, 5.143, 15.607], [2.313, 2.76, 22.682], [9.791, 2.68, 17.496], [4.927, 8.132, 19.241], [0.84, 6.262, 21.295], [3.489, 2.217, 14.549], [0.838, 9.763, 21.294], [8.953, 6.37, 19.001], [2.309, 9.763, 22.684], [8.854, 8.012, 23.051], [5.341, 5.013, 14.989], [8.131, 9.661, 15.748], [3.604, 1.012, 23.057], [3.569, 2.758, 21.099], [8.43, 6.578, 14.329], [6.089, 6.263, 21.297], [1.167, 4.509, 23.108], [10.225, 8.012, 21.58], [4.98, 4.509, 21.584], [9.139, 8.397, 14.677], [7.376, 6.134, 17.794], [10.097, 8.048, 19.43], [8.81, 9.762, 21.094], [4.743, 4.452, 19.542], [4.486, 1.006, 19.529], [6.414, 8.011, 23.111], [3.867, 0.879, 17.237], [6.952, 7.827, 15.862], [1.162, 1.015, 23.109], [7.382, 1.058, 19.213], [0.827, 8.159, 17.75], [2.45, 4.857, 18.378], [3.608, 4.511, 23.053], [8.854, 1.006, 23.054], [4.287, 7.324, 14.342], [6.307, 7.807, 17.655], [5.062, 6.204, 17.352], [2.607, 9.655, 13.727], [6.438, 4.684, 16.617], [7.174, 3.706, 18.098], [6.732, 2.822, 15.572], [10.412, 6.265, 17.546], [1.813, 5.959, 11.958], [1.634, 2.412, 14.539], [8.769, 0.994, 15.196], [7.63, 2.199, 13.096], [3.256, 8.584, 15.163], [4.763, 3.354, 17.095]]}, "run_times": ["melt and quench of 2 cells with the learned potential PET-MAD, 64 runs (158 atoms): 1,997 to 5,531 s each on 4 vCPUs (AMD EPYC, Intel Xeon).", "r²SCAN relaxation, 128 runs (158 atoms): 118 to 1,079 s each on 16 vCPUs (AMD EPYC, Intel Xeon).", "HSE06 single point, 4 runs (158 atoms): 459 to 984 s each on 16 vCPUs (AMD EPYC, Intel Xeon)."]}